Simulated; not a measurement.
{"formula": "PbLu2Br2", "space_group": "R-3m", "property": "spin–orbit splittings at the band edges", "method": {"name": "r²SCAN with spin–orbit coupling", "program": "dft", "known_error": "In our tests on 11 semiconductors with no atom heavier than tellurium, r²SCAN's split-off energies were typically 5% under the measured ones (in Carrier and Wei, arXiv:cond-mat/0403409), while its gaps are usually too narrow, and its spin splittings have had only one test against measurement (Sakano et al., arXiv:1205.3005)."}, "notes": ["The bands, and so the gap, were made self-consistent with spin–orbit coupling, with no atom moved.", "The remaining notes are on the crystal's structure and ground state.", "Without spin–orbit coupling, the gap in r²SCAN+rVV10 of a compound of Pb, Bi or Po can be far wider than the real one, as it is in PbTe and Bi₂Te₃.", "With spin–orbit coupling a gap in r²SCAN+rVV10 is usually too narrow, so it needn't be nearer the real one than the gap without."], "structure": {"cell": {"a": 4.203, "c": 29.17}, "sites": [["Lu", "6c", 0, 0, 0.3913], ["Pb", "3a", 0, 0, 0], ["Br", "6c", 0, 0, 0.2189]], "relaxed_in": "r²SCAN+rVV10", "starting_structure": "a guess, made by putting other elements into a structure that a learned potential had relaxed, and scaling its cell"}, "values": {"r²SCAN_gap_without_the_coupling_eV": 0.13, "r²SCAN_gap_with_the_coupling_eV": 0.0}, "ground_state": {"method": "r²SCAN+rVV10", "program": "dft", "energy_above_hull_meV_per_atom": 79, "magnetic_order": "none"}, "notes_on_the_results": {"notes": ["With the coupling any gap is under 0.05 eV in this functional, so there are no band edges to tell of.", "The remaining notes are on the crystal's structure and ground state.", "Spin–orbit coupling takes the ground state's density of states at the Fermi level from 0.00 to 0.09 per eV per atom."]}, "run_times": {"this_property": ["r²SCAN single point, 2 runs (5 atoms): 4 s (100 k-points) and 7 s (338 k-points) on 4 vCPUs (Intel Xeon).", "r²SCAN single point with band energies, 2 runs (5 atoms, 200 k-points): 7 s (bands at 13 k-points) and 11 s (bands at 89 k-points) on 4 vCPUs (Intel Xeon).", "r²SCAN+SOC single point with band energies (5 atoms, 100 k-points, with a search for the band edges over many further k-points): 7 s on 16 vCPUs (Intel Xeon).", "Together these used 3.8 vCPU-minutes."]}}